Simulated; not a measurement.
{"formula": "Sr6InCr(BO3)6", "space_group": "R-3", "property": "effective masses", "method": {"name": "r²SCAN+U without spin–orbit coupling or phonons, as the bare bands' conductivity masses, averaged over each edge's carriers at 300 K", "program": "The DFT code and BoltzTraP2 26.3.1"}, "notes": ["A carrier's mass is the harmonic mean over directions.", "The distance to the next band is the least at one k-point, among the states within 0.1 eV of the edge.", "A density-of-states mass is that of one band with both spins which would hold as many carriers.", "Spin–orbit coupling on its heavy atoms can change the masses markedly.", "The moments are held in their order, which a real crystal may have lost at 300 K. Another order, even of nearly the same energy, can halve or double a heavy mass.", "These masses can depend strongly on the U, and with the same U two codes differed by a quarter in one of our tests. Real carriers in such a crystal may hop as small polarons, which are left out.", "Coordinates of k are in the reciprocal axes of the conventional cell.", "The remaining notes are on the crystal's structure and ground state.", "In our tests on oxides, the gap in r²SCAN with a U missed measured ones by 0.5 eV on average, and was about as often too wide as too narrow.", "r²SCAN+U can choose the wrong magnetic order, or give one to a crystal that really has none."], "caution": "Some of these results are doubtful; see the notes after them.", "structure": {"cell": {"a": 12.094, "c": 9.094}, "sites": [["Sr", "18f", 0.0408, 0.472, 0.3051], ["In", "3a", 0, 0, 0], ["Cr", "3b", 0, 0, 0.5], ["B", "18f", 0.0562, 0.1893, 0.2378], ["O", "18f", 0.0092, 0.2638, 0.1877], ["O", "18f", 0.0287, 0.8738, 0.1464], ["O", "18f", 0.0453, 0.1575, 0.3855]], "relaxed_in": "r²SCAN+U (U = 1 eV on Cr)", "starting_structure": "a calculated one from the Materials Cloud three-dimensional crystals database, as copied in the data set Massive Atomic Diversity"}, "values": {"electron_mass_mₑ": 11, "electron_masses_by_direction_mₑ": {"in the ab plane": 9.6, "along c": 18}, "electron_density_of_states_mass_mₑ": 9.3, "effective_density_of_conduction_states_at_300_K_per_cm3": 7.1e+20, "conduction_bottom_at": "zone-boundary point k = (0.5, 0, 0.5)", "distance_to_the_next_conduction_band_of_its_spin_eV": 0.0, "distance_to_the_conduction_bottom_of_the_other_spin_eV": 0.48, "hole_mass_mₑ": 17, "hole_masses_by_direction_mₑ": {"in the ab plane": 30, "along c": 9.4}, "hole_density_of_states_mass_mₑ": 13, "effective_density_of_valence_states_at_300_K_per_cm3": 1.1e+21, "valence_top_at": "Γ", "distance_to_the_next_valence_band_of_its_spin_eV": 0.0, "distance_to_the_valence_top_of_the_other_spin_eV": 0.51}, "ground_state": {"method": "r²SCAN+U", "program": "dft", "energy_above_hull_meV_per_atom": 0, "magnetic_order": "ferromagnetic", "kind_of_order_is_decided_in_this_method": false}, "notes_on_the_results": {"notes": ["Two bands of one spin meet at the valence top.", "The remaining notes are on the crystal's structure and ground state.", "The magnetic order is undecided, since the lowest states are too close to rank with confidence. The spins lie 7.6 Å or more apart and hardly couple, so they would be paramagnetic at all but the lowest temperatures."], "on_the_method": {"known_error": "We have no test on magnets or on bands as narrow as its electrons' and holes', whose masses depend strongly on the functional and the U, and whose real carriers often hop as small polarons."}}, "run_times": {"this_property": ["r²SCAN+U single point with band energies, 4 runs (32 atoms, 128 k-points, spin-polarised): from 28 s (bands at 30 k-points) to 1.7 min (bands at 320 k-points) on 16 vCPUs (AMD EPYC), summing to 5.2 min.", "BoltzTraP2, band interpolation and Boltzmann transport (32 atoms, 6 bands, 206 irreducible k-points): 4 s on 4 vCPUs (AMD EPYC).", "Together these used 84 vCPU-minutes."]}}